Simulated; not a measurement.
{"formula": "MgCd3O4", "space_group": "Pmmm", "property": "point defect", "of": {"defect": "interstitial H"}, "method": {"name": "r²SCAN supercell at one k-point, searched from several starting structures in PBEsol, relaxed in VASP, given its energies by single points in our DFT code, corrected for its size, and set against HSE06's band edges", "program": "VASP 6.6.1 for the supercells' structures, with our DFT code for their energies, our DFT code for the band edges and the permittivity, and pydefect 0.10.1 for the correction", "known_error": "Hydrogen's levels were 0.07 eV from measured ones on average in eight semiconductors; formation energies were 0.5 eV off for Schottky and Frenkel pairs, nearly all in halides, and a like calculation of neutral oxygen vacancies was 0.8 eV off. All those tests but the oxygen vacancies' had VASP's energies for the supercells, and not our DFT code's. The cells weren't relaxed again in our DFT code, which would usually change the energies only slightly."}, "notes": ["Charges from +1 to −1 were calculated, in a supercell of 80 atoms whose images lie 10.3 Å apart. There, at one mean-value k-point, away from Γ, VASP relaxed eleven defect structures with PBEsol, and then, with r²SCAN, the best at each charge that the defect held. A relaxation stops, often at its first step in the second functional, once it is predicted to gain under 4 meV more in the first or 8 meV in the second, and that gain is counted. One that runs out of steps may have up to 50 meV left. The size correction (after Kumagai and Oba) uses a static permittivity of 17 to 71 by axis.", "Only its likeliest places were calculated, so a lower one may have been missed. Only the nearest neighbours are listed, so longer bonds may be left out.", "The remaining notes are on the crystal's structure and ground state.", "The gap of an oxide of Zn, Cd, In or tetravalent Sn in r²SCAN is often half the real one."], "caution": "Some of these results are doubtful; see the notes after them.", "values": {"host_band_gap_eV": 1.29, "stable_charges": [1, 0], "transition_levels": [{"charges": "+1/0", "above_valence_band_eV": 1.28, "below_conduction_band_eV": 0.0, "kind": "shallow donor"}], "formation_energy_with_fermi_level_at_valence_band_top_eV": {"+1": -0.58, "0": 0.7}, "formation_energy_with_fermi_level_in_mid_gap_eV": 0.06, "growth_for_these_energies": {"favours_the_defect": "most", "chemical_potentials_from_elements_at_0_K_eV": {"H": -0.71}, "in_equilibrium_with": ["H₂ gas at 1000 K and 1 bar"]}}, "structure": {"cell": {"a": 3.233, "b": 4.614, "c": 6.56}, "sites": [["Mg", "1a", 0, 0, 0], ["Cd", "1c", 0, 0, 0.5], ["Cd", "2t", 0.5, 0.5, 0.2448], ["O", "1e", 0, 0.5, 0], ["O", "1g", 0, 0.5, 0.5], ["O", "2s", 0.5, 0, 0.2247]], "relaxed_in": "r²SCAN", "starting_structure": "a calculated one from the Open Quantum Materials Database"}, "ground_state": {"method": "r²SCAN", "program": "our DFT code", "energy_above_hull_meV_per_atom": 66, "magnetic_order": "none"}, "notes_on_the_results": {"notes": ["Aligned by the mean electrostatic potential, HSE06's valence-band top lies 0.72 eV below r²SCAN's, and its conduction-band bottom 0.12 eV above r²SCAN's, whose gap is 0.44 eV with the supercell's settings. Unless it is said below, a deep level stays put while those edges move, so its depth changes by that edge's shift.", "The formation energies and levels are from single points in our DFT code with r²SCAN, at the same k-point, on the structures that VASP relaxed: the perfect cell's and the defect's at charges of +1 and −1. The elements' energies are our DFT code's too, as the chemical potentials are. The structures, the spins, the orbitals that decide which states count and the band masses are VASP's. So are r²SCAN's own gap and band edges above.", "The level (+1/0) is shallow: no deeper state of its electron was found by a search that began in PBEsol, and a hydrogen-like model with a calculated band mass of 0.19 free-electron masses binds it by under 0.01 eV.", "At a charge of +1, it has 1 O at 0.96 Å.", "With the Fermi level at the valence-band top, the formation energy is 4.72 eV at a charge of −1. By these runs that charge is never stable, and in a larger cell the defect may not keep it.", "H₂ is taken as no richer than at 1000 K and 1 bar, and all else is at 0 K. Steam and hydrogen's other gaseous compounds are counted only as solids at 0 K, so in a crystal that hydrogen reduces easily the true formation energy is higher. With the Fermi level less than 0.58 eV above the valence-band top its energy is below zero, so it would form until it had pushed the Fermi level back.", "Another form of this crystal is 5 meV per atom lower, so this one may be unstable to a distortion that this supercell can't hold."]}, "run_times": {"this_property": ["Our DFT code, r²SCAN single point (8 atoms, 96 k-points): 7 s on 4 vCPUs (Intel Xeon).", "Our DFT code, HSE06 single point with band energies (8 atoms, 144 k-points, bands at 3 k-points): 56 s on 16 vCPUs (Intel Xeon).", "Our DFT code, r²SCAN single point with band energies (8 atoms, 250 k-points, bands at 4 k-points): 12 s on 4 vCPUs (Intel Xeon).", "Our DFT code, r²SCAN DFPT Γ-point phonons, permittivity and Born charges with their ground state (8 atoms, 360 k-points, further k-points of its own for the field's response): 77 s on 16 vCPUs (Intel Xeon).", "Our DFT code, r²SCAN DFPT Γ-point phonons with their ground state (8 atoms, 1,540 k-points): 74 s on 16 vCPUs (Intel Xeon).", "pydefect, finite-size charge corrections, 11 runs: 2 to 3 s each on 4 vCPUs (AMD EPYC), summing to 27 s.", "Our DFT code, r²SCAN single point, 3 runs (1 k-point): from 41 s (81 atoms, charged cell) to 55 s (80 atoms) on 4 vCPUs (Intel Xeon), summing to 2.3 min.", "Its runs, timed or not, include those on the perfect crystal, and any on an element, but not those behind its hull of competing phases."]}}